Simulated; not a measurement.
{"formula": "Cs3K3PbI8", "space_group": "R-3m", "property": "orbital make-up of the electronic states", "method": {"name": "r²SCAN+rVV10, with Löwdin's projections of the states", "program": "our DFT code", "known_error": "In our tests on 61 crystals, our DFT code and VASP agreed within 0.05 eV on a centre and 1 point on a share nine times in ten, but another choice of orbitals often changes a share by 10 to 60% of itself, and typically moves a centre by 0.1 eV, or by 0.3 for an early metal's d and 0.7 for a metal's p."}, "notes": ["Our DFT code projects the states on free atoms' orbitals, made orthogonal by Löwdin's method, and our own script averages over energy, so counts and shares are approximate.", "A shell's centre is the mean energy of the middle 80% of its filled states, over all its element's atoms, and its marks are the means around their 10% and 90% points. Its count includes its share of the bonds, so a formally empty shell has one too.", "Energies are from the valence-band top, and states are counted down to −17 eV. A shell may have gaps between its marks, so its centre is a mean and needn't be a level. Weight in a distant band can pull a mark far out, and the centre too.", "The shares of the highest filled and the lowest empty state are means over any states that are degenerate with them. Those within 0.3 eV can differ, since a flatter band nearby can outweigh that state.", "The rest of the states lies in shells that aren't named, such as most elements' outer s, or in no orbital, as between the atoms. Most metals' empty p shells aren't projected on, so their neighbours' counts and shares take in part of that weight.", "The empty d shell of Cs isn't projected on, so the other atoms' shares take in part of that weight.", "These states are calculated without spin–orbit coupling, which would split Cs 5p, I 5p and Pb 6p.", "The remaining notes are on the crystal's structure and ground state.", "Without spin–orbit coupling, the gap in r²SCAN+rVV10 of a halide of Tl or Pb is typically about 10% too narrow.", "With spin–orbit coupling a gap in r²SCAN+rVV10 is usually too narrow, so it needn't be nearer the real one than the gap without."], "values": {"filled_shells": {"Cs 5p": {"electrons_per_atom": 6.0, "centre_eV": -7.29, "lower_mark_eV": -7.4, "upper_mark_eV": -7.2}, "K 3p": {"electrons_per_atom": 6.0, "centre_eV": -12.56, "lower_mark_eV": -12.6, "upper_mark_eV": -12.5}, "Pb 6s": {"electrons_per_atom": 2.0, "centre_eV": -6.47, "lower_mark_eV": -7.9, "upper_mark_eV": -1.7}, "Pb 6p": {"electrons_per_atom": 1.6, "centre_eV": null, "lower_mark_eV": null, "upper_mark_eV": -1.6}, "I 5p": {"electrons_per_atom": 5.6, "centre_eV": -0.85, "lower_mark_eV": -1.7, "upper_mark_eV": -0.5}}, "shares_within_0.3_eV_of_the_valence_band_top_percent": {"I 5p": 85, "Pb 6s": 14, "the rest": 1}, "shares_within_0.3_eV_of_the_conduction_band_bottom_percent": {"Pb 6p": 56, "I 5p": 18, "the rest": 26}, "shares_of_the_highest_filled_state_percent": {"I 5p": 85, "Pb 6s": 14, "the rest": 1}, "shares_of_the_lowest_empty_state_percent": {"Pb 6p": 54, "I 5p": 17, "the rest": 30}}, "structure": {"cell": {"a": 10.04, "c": 26.423}, "sites": [["Cs", "9d", 0.5, 0, 0.5], ["K", "9e", 0.5, 0, 0], ["Pb", "3a", 0, 0, 0], ["I", "6c", 0, 0, 0.2591], ["I", "18h", 0.1551, 0.8449, 0.0694]], "relaxed_in": "r²SCAN+rVV10", "starting_structure": "a calculated one from the Alexandria database"}, "ground_state": {"method": "r²SCAN+rVV10", "program": "our DFT code", "energy_above_hull_meV_per_atom": 38, "magnetic_order": "none"}, "notes_on_the_results": {"notes": ["Part of Pb 6p lies far down, among the s bands, which pull its lower mark down to −9.9 eV, and can pull its centre too, which comes out at −2.47 eV, so neither is given as a value.", "The highest energy at which Cs 5p holds most of the states is −7.17 eV, and the next band begins 0.30 eV above that. The highest energy at which K 3p holds most of the states is −12.47 eV, and the next band begins 1.05 eV above that."]}, "run_times": {"this_property": ["Our DFT code, r²SCAN+rVV10 single point with density of states (15 atoms, 3×3×3 k-mesh, 7×7×7 k-mesh for the density of states): 96 s on 16 vCPUs (Intel Xeon)."]}}